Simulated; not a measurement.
{"material": "amorphous Al₄₀Sn₄₀In₂₀ oxide", "nominal_atomic_percent": {"Al": 14.81, "In": 7.41, "O": 62.96, "Sn": 14.81}, "how_its_cells_were_made": "The learned potential PET-MAD-S 1.6 cooled 6 melts of about 99 atoms (starting temperature 3400 to 3900 K) at 75 to 87 K/ps, with its pressure corrected to DFT's, to 45% of their starting temperature, and then to 300 K in a few ps. VASP, in r²SCAN+rVV10 without spin, then relaxed each glass's atoms and volume at 0 K. Springs kept the hot anions from pairing. So fast a quench leaves more disorder than a real glass has, and the composition may really crystallise or unmix.", "cell": "Number 5 of 6. One cell's values scatter about the glass's.", "atoms_in_the_cell": {"Al": 14, "In": 8, "O": 63, "Sn": 15}, "structure": {"method": "A learned potential's quench, last relaxed in r²SCAN+rVV10 by our DFT code.", "cubic_cell_side_angstrom": 10.654, "positions_angstrom": {"Al": [[1.19, 7.45, 2.49], [3.88, 7.74, 2.47], [9.76, 9.82, 3.96], [8.54, 10.49, 9.4], [3.38, 3.26, 6.12], [8.48, 0.52, 6.59], [2.01, 3.65, 0.37], [5.1, 7.7, 6.89], [2.13, 0.89, 3.81], [5.88, 9.31, 0.47], [1.52, 4.26, 3.53], [4.44, 5.47, 4.55], [2.91, 6.09, 6.98], [8.34, 0.35, 1.81]], "In": [[6.67, 6.72, 9.74], [1.64, 10.54, 0.85], [8.18, 7.94, 6.31], [6.6, 9.21, 3.66], [6.27, 2.63, 4.37], [10.51, 5.8, 8.88], [3.15, 7.07, 10.0], [4.76, 1.26, 1.52]], "O": [[10.56, 8.22, 4.52], [1.19, 1.97, 0.57], [3.13, 0.01, 5.02], [10.37, 6.67, 1.68], [8.63, 9.33, 2.57], [5.46, 8.97, 5.68], [8.47, 9.89, 5.27], [10.41, 3.91, 2.54], [6.83, 10.1, 9.56], [2.56, 8.28, 3.52], [3.77, 2.04, 8.53], [5.31, 2.99, 2.57], [4.08, 10.38, 7.62], [1.16, 5.18, 7.2], [2.81, 4.9, 9.86], [6.7, 0.78, 7.0], [6.67, 7.54, 7.69], [3.81, 7.19, 8.04], [9.22, 10.1, 7.77], [0.32, 4.27, 10.47], [6.4, 4.82, 8.45], [3.09, 4.32, 4.7], [1.26, 9.96, 6.94], [1.15, 7.39, 9.35], [6.05, 2.46, 9.55], [8.82, 6.13, 10.18], [7.78, 5.54, 2.15], [0.19, 4.12, 5.12], [2.42, 4.37, 1.97], [6.65, 0.22, 1.49], [2.62, 7.29, 1.32], [2.95, 0.54, 2.3], [8.92, 5.93, 5.58], [7.19, 7.42, 4.45], [5.03, 7.93, 10.31], [5.38, 5.15, 0.07], [4.53, 6.11, 2.91], [8.65, 1.65, 8.77], [9.2, 0.95, 3.19], [0.47, 9.03, 1.7], [0.7, 2.09, 8.55], [4.51, 10.59, 10.59], [7.34, 8.14, 0.61], [9.52, 8.98, 9.84], [9.98, 7.41, 7.33], [0.73, 10.54, 4.16], [6.02, 0.55, 4.11], [1.17, 6.03, 3.72], [4.24, 6.62, 5.77], [9.59, 1.83, 5.97], [1.53, 10.25, 9.46], [1.99, 2.22, 6.43], [1.82, 7.35, 6.21], [3.79, 2.93, 0.39], [9.41, 4.13, 8.03], [3.76, 4.48, 7.32], [8.54, 3.33, 0.19], [9.27, 0.56, 0.34], [5.98, 4.71, 4.78], [5.15, 8.87, 2.2], [1.35, 2.42, 3.73], [4.72, 2.24, 5.73], [8.13, 3.45, 4.15]], "Sn": [[4.42, 4.5, 1.64], [10.17, 2.25, 10.19], [9.93, 2.59, 4.01], [2.27, 0.81, 7.96], [7.68, 5.5, 4.09], [5.0, 0.22, 5.83], [7.7, 3.44, 8.96], [1.78, 9.07, 5.17], [5.39, 0.66, 8.89], [9.4, 4.94, 1.17], [9.28, 8.14, 0.95], [0.22, 3.21, 6.93], [4.51, 3.92, 9.19], [0.21, 6.31, 5.5], [0.27, 8.92, 8.38]]}}, "density": {"method": "The volume that VASP's r²SCAN+rVV10 gave after the learned potential's quench.", "known_error": "It was 4% from the measured density (root mean square) in 45 oxide glasses and dense films.", "g_per_cm3": 5.61}, "thermal_conductivity": {"method": "Calculated by the harmonic theory of Allen and Feldman, in r²SCAN+rVV10 without spin, by our plane-wave PAW DFT code. That relaxed the cell's atoms again at its volume, to 0.003 eV/Å, and found its force constants by perturbation theory, at 500 eV and Γ. They were interpolated to 4×4×4 wavevectors, with the long-ranged forces of the Born charges. A mode's diffusivity sums its couplings to the others by the heat flux, and we gave that sum's delta function a Gaussian's standard deviation of 1.3 meV, which is four spacings of the lower half of the modes. The modes have Bose–Einstein statistics, and the structure is frozen at every temperature. Anharmonicity, the long free paths of sound waves, any electrons' heat and a film's interfaces are left out.", "known_error": "It usually reads low, and it failed its check on films. For about 55 bulk oxide glasses at room temperature, it gave a median 0.8 of the measured value, and 0.65 to 1.1 for eight in ten. About a quarter of those were measured as diffusivities, which we multiplied by our own heat capacities. For 19 oxide and nitride films the median was 0.8 too, but that range was 0.5 to 1.6, and it predicted the changes between one laboratory's films no better than assuming none. In–Zn and In–Ga–Zn oxides read 0.45 to 0.75, and no oxide of Hf or Zr could be checked. Other temperatures are nearly unchecked, and the cold values can be much lower still, as Si₃N₄'s was at 100 K.", "at_300_k_w_per_m_k": 0.868, "along_x_y_and_z_at_300_k_w_per_m_k": [0.834, 0.934, 0.836], "by_temperature_w_per_m_k": {"100 K": 0.429, "150 K": 0.595, "200 K": 0.717, "250 K": 0.805, "300 K": 0.868, "400 K": 0.948, "500 K": 0.993, "600 K": 1.02}}, "dielectric_response": {"method": "Perturbation theory in r²SCAN+rVV10 by our DFT code, on a shifted 2×2×2 mesh, with the ions' part from the harmonic modes at Γ. One soft mode can dominate that part in a cell.", "known_error": "These weren't themselves checked against measurements. In 356 oxide cells both constants were a median 2% above those of a method in VASP, whose static constant erred by about 25% against measured oxides. That one was 1.6 to 1.8 times too high for five of nine films with much La or Zr, and only 0.4 to 0.6 of the four highest measured constants, those of Nb₂O₅, SrTa₂O₆, LaLuO₃ and a bismuth borate.", "electronic_dielectric_constant": 3.74, "static_dielectric_constant": 13.6, "mean_born_charges_e": {"Al": 2.94, "In": 3.3, "O": -2.01, "Sn": 3.95}}, "run_times": ["r²SCAN+rVV10 relaxation, perturbation theory with a field and Allen–Feldman sums in our DFT code (100 atoms): 506 s on 16 vCPUs (AMD EPYC)."]}